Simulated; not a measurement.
{"formula": "SrLaAuTe3", "space_group": "P2_1/m", "property": "orbital make-up of the electronic states", "method": {"name": "r²SCAN+rVV10, with Löwdin's projections of the states", "program": "our DFT code", "known_error": "In our tests on 61 crystals, our DFT code and VASP agreed within 0.05 eV on a centre and 1 point on a share nine times in ten, but another choice of orbitals often changes a share by 10 to 60% of itself, and typically moves a centre by 0.1 eV, or by 0.3 for an early metal's d and 0.7 for a metal's p."}, "notes": ["Our DFT code projects the states on free atoms' orbitals, made orthogonal by Löwdin's method, and our own script averages over energy, so counts and shares are approximate.", "A shell's centre is the mean energy of the middle 80% of its filled states, over all its element's atoms, and its marks are the means around their 10% and 90% points. Its count includes its share of the bonds, so a formally empty shell has one too.", "Energies are from the valence-band top, and states are counted down to −12 eV, or −17 for La 5d, Te 5s and Te 5p. A shell may have gaps between its marks, so its centre is a mean and needn't be a level. Weight in a distant band can pull a mark far out, and the centre too.", "The shares of the highest filled and the lowest empty state are means over any states that are degenerate with them. Those within 0.3 eV can differ, since a flatter band nearby can outweigh that state.", "The rest of the states lies in shells that aren't named, such as most elements' outer s, or in no orbital, as between the atoms. Most metals' empty p shells aren't projected on, so their neighbours' counts and shares take in part of that weight.", "The empty d shell of Sr is projected on for the shares, and not for the counts.", "The d shells of Sr and La are wide enough to take in part of the neighbours' states, so their weight in the filled states can be too high.", "The f shell of La is empty in the free atom, so its count is mixed in from other states, and its weight in the filled states depends much on the projection.", "These states are calculated without spin–orbit coupling, which would split Au 5d and Te 5p.", "The remaining notes are on the crystal's structure and ground state.", "Without spin–orbit coupling, a narrow gap in r²SCAN+rVV10 of a compound of Sb, Te, Hg or Tl can be too wide as well as too narrow."], "caution": "The crystal's structure or ground state is in some doubt; see the notes after the results.", "structure": {"cell": {"a": 9.077, "b": 4.465, "c": 10.088, "beta": 102.84}, "sites": [["Sr", "2e", 0.1937, 0.25, 0.2556], ["La", "2e", 0.6818, 0.25, 0.1706], ["Au", "2e", 0.0907, 0.25, 0.5845], ["Te", "2e", 0.0767, 0.25, 0.8604], ["Te", "2e", 0.5748, 0.25, 0.8387], ["Te", "2e", 0.7505, 0.25, 0.489]], "relaxed_in": "r²SCAN+rVV10", "starting_structure": "a calculated one from the Open Quantum Materials Database"}, "values": {"filled_shells": {"La 5d": {"electrons_per_atom": 1.9, "centre_eV": null, "lower_mark_eV": null, "upper_mark_eV": -1.3}, "La 4f": {"electrons_per_atom": 0.2, "centre_eV": -1.53, "lower_mark_eV": -4.2, "upper_mark_eV": -0.6}, "Au 5d": {"electrons_per_atom": 9.8, "centre_eV": -3.99, "lower_mark_eV": -5.0, "upper_mark_eV": -2.0}, "Te 5s": {"electrons_per_atom": 1.8, "centre_eV": -10.89, "lower_mark_eV": -11.4, "upper_mark_eV": -9.1}, "Te 5p": {"electrons_per_atom": 4.8, "centre_eV": -2.34, "lower_mark_eV": -4.4, "upper_mark_eV": -0.9}}, "shares_within_0.3_eV_of_the_valence_band_top_percent": {"Te 5p": 65, "Au 5d": 22, "Sr 4d": 5, "La 5d": 4, "La 4f": 1, "the rest": 2}, "shares_within_0.3_eV_of_the_conduction_band_bottom_percent": {"La 5d": 61, "Sr 4d": 21, "Te 5p": 8, "La 4f": 2, "Au 5d": 1, "the rest": 6}, "shares_of_the_highest_filled_state_percent": {"Te 5p": 68, "Au 5d": 22, "Sr 4d": 5, "La 5d": 3, "La 4f": 2, "the rest": 1}, "shares_of_the_lowest_empty_state_percent": {"La 5d": 60, "Sr 4d": 25, "Te 5p": 6, "Au 5d": 1, "the rest": 7}}, "ground_state": {"method": "r²SCAN+rVV10", "program": "our DFT code", "energy_above_hull_meV_per_atom": 71, "magnetic_order": "none"}, "notes_on_the_results": {"notes": ["Part of La 5d lies far down, among the s bands, which pull its lower mark down to −9.3 eV, and can pull its centre too, which comes out at −3.01 eV, so neither is given as a value.", "The remaining notes are on the crystal's structure and ground state.", "The crystal's relaxation moved far from the starting structure."]}, "run_times": {"this_property": ["Our DFT code, r²SCAN+rVV10 single point with density of states, 2 runs (12 atoms, 84 k-points, 546-point k-mesh for the density of states): 44 to 90 s each on 16 vCPUs.", "Of these, the runs added for the analysis of the shells (methods run: r²SCAN+rVV10) used 24 vCPU-minutes.", "Of these, the runs added for the analysis of the band edges (methods run: r²SCAN+rVV10) used 12 vCPU-minutes.", "A calculation may also rest on runs that weren't added for it."]}}